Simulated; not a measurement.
{"material": "Pt(111) on LaGaO₃(120) (orthorhombic perovskite structure)", "family": "metal films on oxides and halides", "design": {"metal": "Pt(111)", "substrate": "LaGaO3(120)"}, "interface": "Pt(111) on LaGaO₃(120) (orthorhombic perovskite structure)", "metal_structure": "fcc", "model": "A clean film on a clean face, at 0 K. It is strained to a common cell with at least six of its atoms to a layer, and never to a smaller one or a multiple of that, even where the two lattices match, so it usually meets the face at many different sites. The work of adhesion is the work to part them, or twice the metal's surface energy if that is less. The contact angle follows from it by the Young–Dupré equation.", "method": "r²SCAN+rVV10 with PAW at 450 eV, in the DFT code. The learned potential PET-MAD searched for the face's reconstruction and the film's placing, and DFT relaxed the lowest that it found, with the ceramic's lower half held and the film's outer layers rigid. There is no dipole correction. Each material's crystal and surface energy, and an insulator's band edges, were calculated once beforehand, and aren't among this design's timed runs.", "check_against_measurements": {"summary": "The work of adhesion was compared with published wetting, mostly read at second hand (Harding 1970, Ogino 1973, Li 1992, Gladkikh 2015, and others). Nearly all is of liquid drops, whose works were divided by 0.78, the median ratio of the liquids' measured tensions to the calculated surface energies. On 46 pairs, changes were 0.73 J/m² off, against 0.84 for predicting none, but changes of substrate alone were no better than predicting none, and Fe, Co and Ni on silica came out about 1 J/m² too low. So the least change is supported only for a change of metal. A single contact angle, fitted to all pairs, does better, at 0.60. Pairs that reacted in the laboratory were left out, though some are allowed here, such as Ti on MgO. The angle was not scored, and the height and the barrier are unchecked. Three pairs that were found later, on Y₂O₃ and BaTiO₃, were missed by 0.4 to 0.6 J/m², and leave those figures nearly as they are. Only 16 of the listed crystals were compared, so the rest are unchecked, as are films of Sb, Bi and compounds.", "properties": {"work of adhesion": {"bar": "missed, with an error in a change of 0.73 J/m² where at most 0.45 was allowed, and 73% of signs right where 80% were needed", "least_change_taken_as_resolved": "0.8 J/m²"}}, "failed": {"a work of adhesion's change between two substrates": "an error in a change of 0.68 J/m², against a bar of 0.45 and 0.60 for predicting no change"}}, "known_limit": "The work to part is the strained film's, while the metal's surface energy is the unstrained one. The contact angle, the cap on the work of adhesion and any interface energy therefore mix the two, and may be biased where the strain changes the film's area by over 5%, as it does in this cell. The size of that bias wasn't calculated.", "work_of_adhesion_J_per_m2": 1.43, "work_to_part_J_per_m2": 1.43, "work_to_part_before_sides_relax_J_per_m2": 2.37, "work_to_part_by_PET_MAD_J_per_m2": 0.92, "given_back_as_sides_relax_J_per_m2": {"film": 0.27, "ceramic": 0.67}, "contact_angle_degrees": 109, "metal_surface_energy_J_per_m2": 2.1, "ceramic_surface_energy_mean_of_both_faces_J_per_m2": 1.56, "first_layer_above_highest_ceramic_atom_angstrom": 1.9, "first_layer_to_nearest_ceramic_atom": {"Pt–O": {"least_angstrom": 2.05, "mean_angstrom": 2.69, "film_atoms": 12, "film_atoms_near_the_least": 5, "near_means_within_angstrom": 0.35}, "Pt–La": {"least_angstrom": 2.91, "mean_angstrom": 3.46, "film_atoms": 12, "film_atoms_near_the_least": 4, "near_means_within_angstrom": 0.35}, "Pt–Ga": {"least_angstrom": 2.54, "mean_angstrom": 3.28, "film_atoms": 12, "film_atoms_near_the_least": 4, "near_means_within_angstrom": 0.35}}, "in_the_top_angstrom_of_a_cell_of_the_bare_face": "2 O and 1 La", "area_angstrom2": 74.0, "film_principal_strains": [-0.008, -0.069], "angle_as_laid_between_film_shortest_in_plane_bond_and_face_shortest_repeat_degrees": 0.0, "k_mesh": [5, 2, 1], "electron_barrier_with_HSE06_edges_eV": 2.91, "ceramic_HSE06_gap_on_its_mesh_eV": 5.53, "barrier_range_over_the_middle_atoms_eV": 0.54, "barrier_definition": "The bulk's HSE06 conduction edge, lined up on the electrostatic potential at the slab's middle atoms, less the slab's r²SCAN+rVV10 Fermi level. The range is the span of those atoms' line-ups. That span is between single sites of a thin, relaxed slab, and isn't the mean's error. In 173 test designs the innermost atoms alone moved the mean by at most about 0.25 eV.", "bulk_HSE06_and_r2SCAN_edges_seconds_on_16_CPUs": 175, "crystals": ["LaGaO₃ is indexed in Pnma, with a = 5.481 Å, b = 7.755 Å, c = 5.508 Å, as DFT relaxed it. It started from the Crystallography Open Database's entry 1526869, which PET-MAD relaxed first."], "structure_relaxed_by_PET_MAD": {"cell_angstrom": [[0.0, 5.508, 0.0], [-13.428, 0.0, 0.0], [0.0, 0.0, 29.322]], "elements": ["O", "O", "La", "O", "Ga", "Ga", "O", "La", "O", "O", "O", "O", "La", "O", "Ga", "Ga", "O", "La", "O", "O", "O", "O", "La", "O", "Ga", "Ga", "O", "La", "O", "O", "O", "O", "La", "O", "Ga", "Ga", "O", "La", "O", "O", "O", "O", "La", "O", "Ga", "Ga", "O", "La", "O", "O", "O", "O", "La", "O", "Ga", "Ga", "O", "La", "O", "O", "Pt", "Pt", "Pt", "Pt", "Pt", "Pt", "Pt", "Pt", "Pt", "Pt", "Pt", "Pt", "Pt", "Pt", "Pt", "Pt", "Pt", "Pt", "Pt", "Pt", "Pt", "Pt", "Pt", "Pt", "Pt", "Pt", "Pt", "Pt", "Pt", "Pt", "Pt", "Pt", "Pt", "Pt", "Pt", "Pt", "Pt", "Pt", "Pt", "Pt", "Pt", "Pt", "Pt", "Pt", "Pt", "Pt", "Pt", "Pt"], "positions_angstrom": [[-12.5, 0.548, 5.5], [-5.732, 4.667, 5.714], [-1.047, 5.444, 6.384], [-7.574, 2.326, 6.558], [-11.152, 5.506, 6.522], [-4.421, 0.019, 6.577], [-0.87, 3.146, 6.55], [-7.69, 0.042, 6.486], [-3.196, 1.364, 6.61], [-9.814, 4.277, 6.776], [-10.318, 1.453, 7.332], [-3.433, 4.195, 7.437], [-12.398, 2.671, 7.899], [-5.589, 0.497, 8.012], [-2.248, 2.703, 7.809], [-8.956, 2.759, 7.796], [-12.283, 5.054, 8.016], [-5.59, 2.873, 7.903], [-1.051, 1.226, 8.467], [-7.623, 4.105, 8.588], [-8.114, 1.268, 8.983], [-1.228, 4.042, 9.093], [-10.095, 0.018, 9.54], [-3.394, 2.343, 9.405], [-6.724, 0.02, 9.611], [-0.018, 5.489, 9.59], [-10.064, 3.145, 9.445], [-3.258, 5.47, 9.649], [-12.252, 1.498, 10.022], [-5.337, 4.251, 10.165], [-5.857, 1.512, 10.554], [-12.405, 4.222, 10.651], [-7.917, 2.748, 11.029], [-1.139, 0.35, 11.138], [-11.195, 2.791, 11.078], [-4.478, 2.73, 11.071], [-7.805, 5.158, 11.173], [-1.066, 2.762, 11.134], [-9.964, 1.401, 11.629], [-3.125, 3.959, 11.718], [-3.568, 1.191, 12.029], [-10.159, 4.199, 12.073], [-5.681, -0.028, 12.725], [-12.234, 2.411, 12.797], [-2.187, -0.058, 12.816], [-8.9, 5.562, 12.801], [-5.504, 3.121, 12.822], [-12.326, 5.54, 12.783], [-7.751, 1.527, 13.155], [-0.919, 4.098, 13.195], [-1.223, 1.438, 13.626], [-7.882, 4.178, 13.737], [-3.372, 2.603, 14.066], [-10.164, 0.498, 14.251], [-6.761, 2.69, 14.297], [-0.045, 2.841, 14.323], [-3.438, 5.009, 14.259], [-10.031, 2.888, 14.092], [-5.447, 1.273, 14.667], [-12.096, 4.199, 14.697], [-3.213, 4.877, 16.336], [-3.281, 7.611, 16.947], [-5.492, 6.247, 16.626], [-7.735, 4.804, 16.707], [-5.507, 9.028, 16.623], [-7.753, 7.6, 16.623], [-9.928, 6.118, 16.342], [-12.206, 4.754, 16.648], [-9.995, 8.892, 16.963], [-12.224, 7.474, 16.627], [-1.026, 6.192, 16.711], [-1.038, 8.906, 16.624], [-2.061, 4.786, 18.911], [-2.025, 7.541, 19.276], [-4.284, 6.162, 19.109], [-6.514, 4.816, 19.129], [-4.278, 8.943, 19.179], [-6.509, 7.549, 19.162], [-8.776, 6.181, 18.903], [-10.994, 4.803, 19.135], [-8.736, 8.929, 19.282], [-10.99, 7.532, 19.178], [-13.223, 6.148, 19.127], [-13.226, 8.922, 19.168], [-0.653, 4.787, 21.556], [-0.653, 7.541, 21.556], [-2.891, 6.164, 21.556], [-5.129, 4.787, 21.556], [-2.891, 8.918, 21.556], [-5.129, 7.541, 21.556], [-7.367, 6.164, 21.556], [-9.605, 4.787, 21.556], [-7.367, 8.918, 21.556], [-9.605, 7.541, 21.556], [-11.843, 6.164, 21.556], [-11.843, 8.918, 21.556], [-3.637, 4.787, 23.822], [-3.637, 7.541, 23.822], [-5.875, 6.164, 23.822], [-8.113, 4.787, 23.822], [-5.875, 8.918, 23.822], [-8.113, 7.541, 23.822], [-10.351, 6.164, 23.822], [-12.589, 4.787, 23.822], [-10.351, 8.918, 23.822], [-12.589, 7.541, 23.822], [-1.399, 6.164, 23.822], [-1.399, 8.918, 23.822]]}, "structure_relaxed_by_DFT": {"cell_angstrom": [[0.0, 5.508, 0.0], [-13.428, 0.0, 0.0], [0.0, 0.0, 29.322]], "elements": ["O", "O", "La", "O", "Ga", "Ga", "O", "La", "O", "O", "O", "O", "La", "O", "Ga", "Ga", "O", "La", "O", "O", "O", "O", "La", "O", "Ga", "Ga", "O", "La", "O", "O", "O", "O", "La", "O", "Ga", "Ga", "O", "La", "O", "O", "O", "O", "La", "O", "Ga", "Ga", "O", "La", "O", "O", "O", "O", "La", "O", "Ga", "Ga", "O", "La", "O", "O", "Pt", "Pt", "Pt", "Pt", "Pt", "Pt", "Pt", "Pt", "Pt", "Pt", "Pt", "Pt", "Pt", "Pt", "Pt", "Pt", "Pt", "Pt", "Pt", "Pt", "Pt", "Pt", "Pt", "Pt", "Pt", "Pt", "Pt", "Pt", "Pt", "Pt", "Pt", "Pt", "Pt", "Pt", "Pt", "Pt", "Pt", "Pt", "Pt", "Pt", "Pt", "Pt", "Pt", "Pt", "Pt", "Pt", "Pt", "Pt"], "positions_angstrom": [[-12.5, 0.548, 5.5], [-5.732, 4.667, 5.714], [-1.047, 5.444, 6.384], [-7.574, 2.326, 6.558], [-11.152, 5.506, 6.522], [-4.421, 0.019, 6.577], [-0.87, 3.146, 6.55], [-7.69, 0.042, 6.486], [-3.196, 1.364, 6.61], [-9.814, 4.277, 6.776], [-10.318, 1.453, 7.332], [-3.433, 4.195, 7.437], [-12.398, 2.671, 7.899], [-5.589, 0.497, 8.012], [-2.248, 2.703, 7.809], [-8.956, 2.759, 7.796], [-12.283, 5.054, 8.016], [-5.59, 2.873, 7.903], [-1.051, 1.226, 8.467], [-7.623, 4.105, 8.588], [-8.114, 1.268, 8.983], [-1.228, 4.042, 9.093], [-10.095, 0.018, 9.54], [-3.394, 2.343, 9.405], [-6.724, 0.02, 9.611], [-0.018, 5.489, 9.59], [-10.064, 3.145, 9.445], [-3.258, 5.47, 9.649], [-12.252, 1.498, 10.022], [-5.337, 4.251, 10.165], [-5.85, 1.508, 10.55], [-12.378, 4.234, 10.662], [-7.91, 2.755, 10.98], [-1.134, 0.352, 11.14], [-11.183, 2.783, 11.067], [-4.47, 2.74, 11.05], [-7.75, 5.157, 11.251], [-1.061, 2.758, 11.12], [-9.967, 1.364, 11.59], [-3.139, 3.988, 11.712], [-3.55, 1.235, 12.02], [-10.069, 4.148, 12.084], [-5.63, 0.005, 12.692], [-12.228, 2.412, 12.78], [-2.185, -0.049, 12.813], [-8.912, 5.609, 12.801], [-5.553, 3.164, 12.793], [-12.324, 5.539, 12.771], [-7.833, 1.659, 13.152], [-0.935, 4.084, 13.184], [-1.206, 1.433, 13.625], [-7.838, 4.368, 14.021], [-3.356, 2.656, 14.04], [-10.224, 0.505, 14.188], [-6.731, 2.699, 14.287], [-0.045, 2.853, 14.319], [-3.446, 5.021, 14.236], [-10.061, 2.874, 14.086], [-5.416, 1.294, 14.61], [-12.106, 4.2, 14.684], [-3.236, 4.861, 16.368], [-3.303, 7.56, 16.902], [-5.533, 6.219, 16.566], [-7.74, 4.797, 16.284], [-5.511, 8.972, 16.59], [-7.777, 7.598, 16.544], [-9.961, 6.127, 16.3], [-12.237, 4.762, 16.652], [-9.995, 8.922, 16.944], [-12.233, 7.5, 16.65], [-1.03, 6.191, 16.563], [-1.067, 8.892, 16.587], [-2.067, 4.752, 18.84], [-2.007, 7.504, 19.19], [-4.287, 6.123, 19.081], [-6.544, 4.803, 18.81], [-4.293, 8.91, 19.114], [-6.523, 7.507, 19.097], [-8.791, 6.129, 18.684], [-10.975, 4.769, 19.117], [-8.699, 8.899, 19.212], [-10.961, 7.499, 19.115], [-13.22, 6.104, 19.01], [-13.217, 8.881, 19.103], [-0.564, 4.748, 21.451], [-0.564, 7.501, 21.451], [-2.802, 6.124, 21.451], [-5.04, 4.748, 21.451], [-2.802, 8.878, 21.451], [-5.04, 7.501, 21.451], [-7.278, 6.124, 21.451], [-9.516, 4.748, 21.451], [-7.278, 8.878, 21.451], [-9.516, 7.501, 21.451], [-11.754, 6.124, 21.451], [-11.754, 8.878, 21.451], [-3.548, 4.747, 23.718], [-3.548, 7.501, 23.718], [-5.786, 6.124, 23.718], [-8.024, 4.747, 23.718], [-5.786, 8.878, 23.718], [-8.024, 7.501, 23.718], [-10.262, 6.124, 23.718], [-12.5, 4.747, 23.718], [-10.262, 8.878, 23.718], [-12.5, 7.501, 23.718], [-1.31, 6.124, 23.718], [-1.31, 8.878, 23.718]]}, "run_times": ["search of a film's placings with PET-MAD (108 atoms): 130 s on 16 vCPUs (AMD EPYC).", "r²SCAN+rVV10 relaxation of a slab, 5 runs (48 to 108 atoms): 83 to 1,231 s each on 16 vCPUs (AMD EPYC, Intel Xeon).", "r²SCAN+rVV10 levels of a slab (108 atoms): 149 s on 16 vCPUs (Intel Xeon)."]}